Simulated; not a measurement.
{"formula": "TaRh4Pt7", "space_group": "P-1", "property": "Bader charges", "method": {"name": "r²SCAN, with Bader's analysis of the density", "program": "our DFT code", "known_error": "In our tests on over 100 crystals, our DFT code's and VASP's mean charges of an element differed by 0.01 e in the median, and by about 0.3 e at most, in perchlorates, where our DFT code's match a calculation with all the electrons."}, "notes": ["Sites are numbered by element in the order of the structure's list, and are given only where an element's atoms differ by 0.05 e or more.", "A Bader charge is not an oxidation state: in a salt it's usually smaller, and in an alloy it also counts how the atoms share the space.", "Our own script averages the atoms' charges, and gives any maximum of the density on a bond between two like atoms of a non-metal or metalloid to those atoms.", "Electrons between the atoms, as in an electride, count as an atom's unless the density has a maximum there.", "The values leave out spin–orbit coupling."], "values": {"mean_charges_e": {"Ta": 1.83, "Rh": 0.12, "Pt": -0.33}, "charges_of_unlike_sites_e": {"Rh1": 0.2, "Rh2": 0.05, "Pt1": -0.4, "Pt2": -0.29, "Pt3": -0.32, "Pt4": -0.36}, "mean_basin_volumes_Å3": {"Ta": 11.4, "Rh": 13.9, "Pt": 16.0}}, "structure": {"cell": {"a": 4.794, "b": 5.518, "c": 7.298, "alpha": 100.87, "beta": 109.09, "gamma": 90.09}, "sites": [["Ta", "1a", 0, 0, 0], ["Rh", "2i", 0.167, 0.4137, 0.662], ["Rh", "2i", 0.3347, 0.8321, 0.3288], ["Pt", "1c", 0, 0.5, 0], ["Pt", "2i", 0.1621, 0.9184, 0.6656], ["Pt", "2i", 0.3258, 0.3321, 0.3282], ["Pt", "2i", 0.4991, 0.7507, 0.0002]], "relaxed_in": "r²SCAN", "starting_structure": "a calculated one from the Alexandria database"}, "ground_state": {"method": "r²SCAN", "program": "our DFT code", "energy_above_hull_meV_per_atom": 55, "magnetic_order": "none"}, "run_times": {"this_property": ["Our DFT code, r²SCAN single point with Bader charges (12 atoms, 540 k-points): 30 s on 16 vCPUs (AMD EPYC)."]}}